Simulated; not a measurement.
{"formula": "Sr2ScF7", "space_group": "P2_1/c", "property": "dielectric response", "method": {"name": "r²SCAN perturbation theory, at 0 K", "program": "dft", "known_error": "In our tests against measurements, in r²SCAN, electronic permittivities under 5, in transition metals' compounds, were typically 10% off (4 crystals), and static ones under 20 were 4% off (85, mostly measured at room temperature)."}, "notes": ["The indices and the reflectance, at normal incidence, hold well below the gap and above the vibrations, and the polarisability is by Clausius and Mossotti's relation. A single permittivity is a mean over directions, and the single index and the reflectance follow from the mean electronic permittivity. The principal indices are listed lowest first, and the birefringence is their spread.", "Tensors have x along a and y in the plane of a and b, and a Born tensor is that of the atom at its site's listed position, with a row for each direction of the field. An element's sites are numbered in the structure's order.", "The listed frequencies are harmonic, at Γ and transverse, with each degenerate set given once. Stability away from Γ wasn't calculated.", "The remaining notes are on the crystal's structure and ground state.", "The gap of a halide in r²SCAN is typically 25 to 35% too narrow, by our tests."], "values": {"static_permittivity": 8.63, "electronic_permittivity": 2.36, "ionic_permittivity": 6.27, "refractive_index": 1.54, "principal_refractive_indices": [1.531, 1.536, 1.538], "birefringence": 0.008, "reflectance_below_the_gap": 0.045, "electronic_polarisability_Å3_per_formula_unit": 10.1, "static_permittivity_tensor": [[9.39, 0, -0.24], [0, 8.31, 0], [-0.24, 0, 8.19]], "electronic_permittivity_tensor": [[2.35, 0, 0.01], [0, 2.36, 0], [0.01, 0, 2.36]], "born_charges_e": [{"site": "Sr1", "mean": 2.5, "tensor": [[2.34, -0.03, -0.03], [0.03, 2.65, 0.09], [0.02, 0.02, 2.5]]}, {"site": "Sr2", "mean": 2.49, "tensor": [[2.53, -0.06, 0.05], [-0.01, 2.39, -0.13], [0, -0.19, 2.56]]}, {"site": "Sc", "mean": 3.46, "tensor": [[3.44, -0.04, 0.04], [-0.05, 3.48, 0.14], [0.03, 0.08, 3.47]]}, {"site": "F1", "mean": -1.22, "tensor": [[-1.26, -0.21, 0.02], [-0.21, -1.28, -0.02], [0.02, -0.04, -1.13]]}, {"site": "F2", "mean": -1.2, "tensor": [[-1.22, -0.04, -0.19], [-0.02, -1.1, -0.01], [-0.18, -0.01, -1.29]]}, {"site": "F3", "mean": -1.21, "tensor": [[-1.07, 0.22, -0.08], [0.19, -1.74, -0.11], [-0.08, -0.14, -0.84]]}, {"site": "F4", "mean": -1.21, "tensor": [[-1.04, 0.09, 0.2], [0.08, -0.83, -0.01], [0.18, 0, -1.75]]}, {"site": "F5", "mean": -1.19, "tensor": [[-1.41, -0.17, -0.2], [-0.19, -1.1, 0.2], [-0.21, 0.19, -1.06]]}, {"site": "F6", "mean": -1.22, "tensor": [[-1.17, 0.13, 0.05], [0.17, -1.43, -0.01], [0.04, 0, -1.06]]}, {"site": "F7", "mean": -1.2, "tensor": [[-1.14, 0, 0.14], [0, -1.04, -0.05], [0.17, -0.05, -1.42]]}], "infrared_active_frequencies_cm-1": [72, 85, 107, 108, 112, 119, 120, 128, 130, 145, 148, 157, 160, 160, 163, 172, 172, 178, 185, 189, 191, 192, 197, 202, 203, 216, 216, 236, 256, 256, 269, 278, 281, 288, 299, 305, 313, 317, 327, 335, 336, 347, 348, 357, 358, 368, 370, 379, 392, 393, 396, 408, 418, 452, 476, 479, 516], "permittivity_that_each_adds": [0.09, 0.0, 0.34, 0.01, 0.22, 0.62, 0.03, 0.24, 0.0, 0.15, 0.3, 0.01, 0.13, 0.36, 0.0, 0.28, 0.07, 0.14, 0.16, 0.15, 0.02, 0.04, 0.4, 0.18, 0.12, 0.13, 0.2, 0.07, 0.0, 0.01, 0.06, 0.01, 0.09, 0.02, 0.02, 0.12, 0.01, 0.29, 0.0, 0.07, 0.02, 0.14, 0.04, 0.02, 0.01, 0.08, 0.0, 0.13, 0.15, 0.06, 0.08, 0.06, 0.24, 0.06, 0.02, 0.0, 0.0], "other_optical_frequencies_cm-1": [74, 84, 85, 87, 93, 106, 109, 115, 117, 121, 124, 131, 135, 142, 150, 154, 163, 165, 175, 178, 183, 191, 191, 199, 206, 206, 211, 220, 221, 230, 242, 261, 264, 269, 287, 293, 298, 303, 312, 313, 317, 322, 342, 348, 349, 352, 357, 362, 366, 370, 383, 388, 396, 405, 414, 432, 451, 480, 482, 498], "highest_polar_longitudinal_frequency_cm-1": 538}, "structure": {"cell": {"a": 5.426, "b": 12.186, "c": 8.233, "beta": 90.52}, "sites": [["Sr", "4e", 0.2369, 0.0618, 0.3238], ["Sr", "4e", 0.2366, 0.7204, 0.4469], ["Sc", "4e", 0.2791, 0.1257, 0.7854], ["F", "4e", 0.0156, 0.2457, 0.3048], ["F", "4e", 0.0166, 0.1048, 0.5918], ["F", "4e", 0.2029, 0.5381, 0.2893], ["F", "4e", 0.2067, 0.138, 0.0275], ["F", "4e", 0.3808, 0.574, 0.6279], ["F", "4e", 0.4905, 0.2309, 0.2963], ["F", "4e", 0.4908, 0.1051, 0.5762]], "relaxed_in": "r²SCAN", "starting_structure": "a calculated one from the Materials Project"}, "ground_state": {"method": "r²SCAN", "program": "dft", "energy_above_hull_meV_per_atom": 0, "magnetic_order": "none"}, "notes_on_the_results": {"notes": ["Of the 6.27 that the ions add to the mean permittivity, 0.62 comes from the vibration at 119 cm⁻¹ (kinetic energy 57% F and 40% Sr). The lowest vibration that adds 0.1 or more is at 107 cm⁻¹ (64% Sr and 33% F), and adds 0.34. The polar vibrations' mean frequency, weighted by what each adds and taken over inverse squares, is 169 cm⁻¹. That leaves out those under 107 cm⁻¹, which together add only 0.09.", "The lowest optical vibration's kinetic energy is 47% F and 46% Sr, and the highest one's 58% F and 39% Sc.", "The structure's symmetry forbids piezoelectricity."]}, "run_times": {"this_property": ["r²SCAN DFPT Γ-point phonons, permittivity and Born charges with their ground state (40 atoms, 24 k-points, further k-points of its own for the field's response): 3.4 min on 16 vCPUs (AMD EPYC)."]}}